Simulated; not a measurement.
{"formula": "CaMo2O4", "space_group": "Pmmn", "property": "magnetic ordering temperature, exchange couplings and magnons", "method": {"name": "r²SCAN linear response, with a classical Monte Carlo", "program": "The DFT code and UppASD 6.0.2"}, "notes": ["These values belong to the calculated collinear order, which may well not be the real one, and another order would have others.", "The spins are turned slightly, with all the electrons free to relax, and the energy is mapped on E = −Σ J e·e over pairs of unit vectors, so a positive J favours parallel spins.", "The response leaves out the U with which the crystal was relaxed.", "The model leaves out anisotropy, which can hold a collinear order against a small gain.", "The Curie–Weiss temperature is much rougher than an ordering temperature, and can have the wrong sign where couplings compete.", "A coupling's neighbours are the number of such pairs that an atom of its first site has, on average.", "With the same couplings, quantum spins S would have mean-field and Curie–Weiss temperatures (S + 1)/S times as large as these classical ones.", "An element's sites are numbered as they come in the structure.", "The remaining notes are on the crystal's structure and ground state.", "The gap in r²SCAN+U may be too narrow, but a U on Mo or W can also open a gap in a crystal that is really a metal.", "r²SCAN+U can choose the wrong magnetic order, or give one to a crystal that really has none."], "caution": "Some of these results are doubtful; see the notes after them.", "structure": {"origin_choice": 2, "cell": {"a": 6.117, "b": 11.341, "c": 5.422}, "sites": [["Ca", "2a", 0.25, 0.25, 0.1504], ["Ca", "2b", 0.25, 0.75, 0.4701], ["Mo", "4c", 0, 0, 0], ["Mo", "4e", 0.25, 0.0117, 0.5161], ["O", "4e", 0.25, 0.1083, 0.8502], ["O", "4e", 0.25, 0.593, 0.1949], ["O", "8g", 0.0035, 0.6078, 0.6686]], "relaxed_in": "r²SCAN+U (U = 2.7 eV on Mo)", "starting_structure": "a calculated one from the Materials Project"}, "values": {"neel_temperature_K": null, "mean_field_temperature_K": null, "curie_weiss_temperature_K": -1680, "model_keeps_the_order": false, "magnon_bandwidth_meV": null, "mean_spins_with_what_they_induce_μB": {"Mo1": 2.35, "Mo2": 2.33}, "chief_couplings": [{"pair": "Mo1–Mo2", "distance_Å": 3.04, "neighbours": 1, "spins": "opposed", "J_meV": -203.0}, {"pair": "Mo1–Mo2", "distance_Å": 3.04, "neighbours": 1, "spins": "parallel", "J_meV": -37.5}, {"pair": "Mo1–Mo2", "distance_Å": 3.19, "neighbours": 1, "spins": "opposed", "J_meV": -60.1}, {"pair": "Mo1–Mo2", "distance_Å": 3.19, "neighbours": 1, "spins": "parallel", "J_meV": -13.5}, {"pair": "Mo1–Mo1", "distance_Å": 3.06, "neighbours": 2, "spins": "opposed", "J_meV": -66.9}, {"pair": "Mo2–Mo2", "distance_Å": 3.07, "neighbours": 2, "spins": "opposed", "J_meV": -71.2}, {"pair": "Mo2–Mo2", "distance_Å": 6.08, "neighbours": 2, "spins": "opposed", "J_meV": 13.5}, {"pair": "Mo2–Mo2", "distance_Å": 6.12, "neighbours": 2, "spins": "parallel", "J_meV": 8.3}, {"pair": "Mo2–Mo2", "distance_Å": 8.17, "neighbours": 4, "spins": "parallel", "J_meV": 0.5}, {"pair": "Mo2–Mo2", "distance_Å": 8.17, "neighbours": 2, "spins": "opposed", "J_meV": 0.0}]}, "ground_state": {"method": "r²SCAN+U", "program": "dft", "energy_above_hull_meV_per_atom": 60, "magnetic_order": "antiferromagnetic"}, "notes_on_the_results": {"notes": ["In this calculation it is an insulator.", "All of one atom's couplings add up to: Mo1 +342, Mo2 +337 meV. In such a sum each counts as positive where it favours this order. The model fades them out between 7 and 14 Å, and each sum is of the faded ones, though the chief couplings are given whole. Pairs that the crystal's symmetry relates have different couplings in this order, which no Heisenberg model on a rigid lattice would give. One cause may be that the order strains the cell, so that the pairs' lengths differ from those listed by up to 0.12 Å. The couplings are therefore averaged for all but the magnons, and then add up to: Mo1 +135, Mo2 +130 meV. In the model, parallel spins lie 283 meV per spin above this order, with the structure held.", "Cooled in UppASD, the model ends in a spiral or canted state, 46 meV per spin below this order. That gain is 41.0% of the cooled state's energy. In that state the Mo1–Mo2 pairs at 3.04 Å that are parallel in this order have a mean cosine of −0.56, and the Mo1–Mo2 pairs at 3.19 Å that are opposed in this order have a mean cosine of +0.56.", "In a classical Monte Carlo (UppASD) the cooled state orders at 248 K, against 1020 K in mean field. Since that state isn't the collinear order that was calculated, neither of its temperatures is given as a value. Couplings from small turns may not hold so far from the calculated order, so they suggest only that turning some spins would lower it. In one direction its order has next to no stiffness, since its layers or chains are hardly coupled or since couplings cancel, and a lone layer or chain of such spins never quite orders. So the Monte Carlo's figure is only an estimate: the temperature at which the order spreads across the finite sample that was simulated, or across one of its layers. Whether and where the real crystal orders would depend on its anisotropy and on quantum fluctuations, which are left out.", "The response is on a k-mesh of 64 points, with a smearing of 0.05 eV.", "The remaining notes are on the crystal's structure and ground state.", "The crystal lies 60 meV per atom above another structure of this formula, one from the Materials Project in space group Pnma.", "In its magnetic order, a distortion shifts atoms by up to 0.09 Å, which is averaged out in the structure that is given.", "A U works against bonds between atoms of Mo or W, and favours moments in their place: in our tests with r²SCAN, it removed the pairs of MoO₂'s measured structure, and took the real La₂Mo₂O₇ from 9 to 67 meV per atom above the hull. Here such atoms have moments and lie near enough to bond, so those moments, the structure and any gap may be false, and the crystal may seem more stable than it is."]}, "run_times": {"this_property": ["r²SCAN single point (28 atoms, 48 k-points, spin-polarised, light settings): 55 s on 16 vCPUs (AMD EPYC).", "r²SCAN single point with exchange couplings (28 atoms, 64 k-points, spin-polarised): 15 min on 16 vCPUs (Intel Xeon).", "UppASD, classical Heisenberg Monte Carlo temperature scan with the model's ground state and spin waves (8 spins and 1,004 couplings per cell, supercells of some thousands of spins): 6.0 min on 2 vCPUs (AMD EPYC).", "Together these used 4.4 vCPU-hours."]}}